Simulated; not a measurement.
{"formula": "CaP3O9", "space_group": "C222_1", "property": "Bader charges", "method": {"name": "r²SCAN, with Bader's analysis of the density", "program": "our DFT code", "known_error": "In our tests on over 100 crystals, our DFT code's and VASP's mean charges of an element differed by 0.01 e in the median, and by about 0.3 e at most, in perchlorates, where our DFT code's match a calculation with all the electrons."}, "notes": ["Sites are numbered by element in the order of the structure's list, and are given only where an element's atoms differ by 0.05 e or more.", "A Bader charge is not an oxidation state: in a salt it's usually smaller, and in an alloy it also counts how the atoms share the space.", "Our own script averages the atoms' charges, and gives any maximum of the density on a bond between two like atoms of a non-metal or metalloid to those atoms.", "The remaining notes are on the crystal's structure and ground state.", "By the formula's charges, its anions' p bands have holes, which r²SCAN tends to spread too far. A real crystal would probably trap those, on single anions or between two, and so have a wider gap.", "r²SCAN can choose the wrong magnetic order, or give one to a crystal that really has none."], "caution": "The crystal's structure or ground state is in some doubt; see the notes after the results.", "values": {"mean_charges_e": {"Ca": 1.72, "P": 3.89, "O": -1.49}, "charges_of_unlike_sites_e": {"O1": -1.61, "O2": -1.44, "O3": -1.59, "O4": -1.31, "O5": -1.54}, "mean_basin_volumes_Å3": {"Ca": 11.9, "P": 2.9, "O": 16.5}}, "structure": {"cell": {"a": 8.605, "b": 11.116, "c": 7.277}, "sites": [["Ca", "4a", 0.1097, 0, 0], ["P", "4a", 0.7557, 0, 0], ["P", "8c", 0.0089, 0.3319, 0.4539], ["O", "4b", 0, 0.3821, 0.25], ["O", "8c", 0.0069, 0.1998, 0.0354], ["O", "8c", 0.1382, 0.3919, 0.9548], ["O", "8c", 0.1538, 0.3849, 0.5375], ["O", "8c", 0.1544, 0.0215, 0.6712]], "relaxed_in": "r²SCAN", "starting_structure": "a calculated one from the Alexandria database"}, "ground_state": {"method": "r²SCAN", "program": "our DFT code", "energy_above_hull_meV_per_atom": 89, "magnetic_order": "ferromagnetic", "kind_of_order_is_decided_in_this_method": false}, "notes_on_the_results": {"notes": ["The basins leave out 3% of the cell, where the density is under 0.001 electrons per bohr³.", "The remaining notes are on the crystal's structure and ground state.", "The magnetic order is undecided, since the lowest states are too close to rank with confidence."]}, "run_times": {"this_property": ["Our DFT code, r²SCAN single point with Bader charges (26 atoms, 128 k-points, spin-polarised): 62 s on 16 vCPUs (AMD EPYC)."]}}